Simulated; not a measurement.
{"formula": "MgIn3Sn3", "space_group": "R-3", "property": "relaxed structure and formation energy", "method": {"name": "r²SCAN", "program": "dft", "known_error": "On alloys and other crystals with few anions or none in our tests, it missed measured formation enthalpies by 0.05 eV per atom and volumes by 1.5% on average. Its competing phases and elements may have used any of our builds. Put on one zero, their energies agreed within 0.13 meV per atom in nine of ten, but about one magnetic run in fifty ended in another state."}, "notes": ["A learned potential took the relaxation's first steps, and DFT finished it. No distortion of lower symmetry was looked for, except any that an order of spins or orbitals brings, so the crystal may be unstable against one.", "The values with spin–orbit coupling rest on a further run, with no atom moved. All the others leave it out.", "The hull is built from a list of measured and predicted phases of these elements, in the same method. Most of those were relaxed by a learned potential and then loosely by DFT, which in a few left the potential's cell as it was.", "The states at the Fermi level are averaged over about 0.1 eV.", "The formation energy is relative to hcp Mg, tetragonal In and grey Sn.", "Our list of phases has no other structure of this formula, so none was compared.", "r²SCAN puts grey tin, the reference for Sn, about 0.1 eV per atom too far below white tin, the metal (against the real difference in Mehl et al., arXiv:2010.07168). So a metal's formation energy can be about 0.1 eV too high for each Sn atom, as our fit to measured intermetallics also finds, with a wide scatter. That changes its energy above the hull only where elemental Sn is a competing phase."], "values": {"formation_energy_eV_per_atom": 0.065, "energy_above_hull_meV_per_atom": 120, "cohesive_energy_eV_per_atom": 2.61, "band_gap_eV": 0.0, "states_at_fermi_level_per_eV_per_atom": 0.48, "unenhanced_sommerfeld_coefficient_mJ_per_K2_per_mol_of_atoms": 1.13, "density_g_per_cm3": 6.65, "volume_Å3_per_atom": 25.87, "magnetic_order": "none", "formation_energy_with_spin_orbit_eV_per_atom": 0.067, "band_gap_with_spin_orbit_eV": 0.0, "states_at_fermi_level_with_spin_orbit_per_eV_per_atom": 0.48, "dimensions_of_bonding": 3, "is_polar": false, "nearest_neighbours_Å": {"In–In": 3.22, "Sn–Sn": 3.22, "Mg–Sn": 3.26}, "neighbours": {"Mg": "6 Sn (3 at 3.26 and 3 at 3.27 Å) and 6 In (3 at 3.33 and 3 at 3.34 Å) [cuboctahedron]", "In": "5 In (1 at 3.22, 2 at 3.26 and 2 at 3.32 Å), 5 Sn at 3.28 to 3.49 Å and 2 Mg at 3.33 and 3.34 Å [cuboctahedron]", "Sn": "5 Sn (1 at 3.22, 2 at 3.31 and 2 at 3.38 Å), 2 Mg at 3.26 and 3.27 Å and 5 In at 3.28 to 3.49 Å"}, "lowest_mixture_of_other_formulas": [{"formula": "In", "share_of_atoms": 0.429}, {"formula": "Sn", "share_of_atoms": 0.357}, {"formula": "Mg2Sn", "space_group": "Fm-3m", "share_of_atoms": 0.214, "formation_energy_eV_per_atom": -0.26, "structure_is_from": "the Materials Project"}], "energy_above_that_mixture_meV_per_atom": 120}, "structure": {"cell": {"a": 8.818, "c": 16.132}, "sites": [["Mg", "6c", 0, 0, 0.2444], ["In", "18f", 0.0561, 0.2361, 0.4153], ["Sn", "18f", 0.0595, 0.2452, 0.9173]], "relaxed_in": "r²SCAN", "before_relaxation": {"source": "a calculated one from the Alexandria database", "space_group": "R-3", "cell": {"a": 8.84, "c": 16.509}, "sites": [["Mg", "6c", 0, 0, 0.2455], ["In", "18f", 0.0496, 0.2377, 0.4136], ["Sn", "18f", 0.0498, 0.2351, 0.9166]]}}, "notes_on_the_results": {"notes": ["No moments survive from a start with parallel spins."]}, "run_times": {"relaxation_and_ground_state": ["The learned potential PET-MAD, first guess at the structure, which DFT may not use (14 atoms): 13 s on 4 vCPUs (AMD EPYC).", "r²SCAN single point, 2 runs (14 atoms): 12 s (3×3×3 k-mesh, spin-polarised) and 13 s (108 k-points, light settings) on 4 vCPUs.", "r²SCAN single point (14 atoms, 108 k-points, spin-polarised, light settings): 8 s on 16 vCPUs (AMD EPYC).", "r²SCAN relaxation, 3 runs (14 atoms): from 18 s (324 k-points, 7 steps) to 33 s (5×5×5 k-mesh, 5 steps) on 16 vCPUs, summing to 72 s.", "r²SCAN single point with band energies (14 atoms, 162 k-points, bands at 112 k-points): 32 s on 16 vCPUs (Intel Xeon).", "r²SCAN single point with density of states (14 atoms, 4×4×4 k-mesh, 8×8×8 k-mesh for the density of states): 12 s on 16 vCPUs (Intel Xeon).", "r²SCAN+SOC single point with density of states (14 atoms, 4×4×4 k-mesh, 8×8×8 k-mesh for the density of states): 34 s on 16 vCPUs (AMD EPYC).", "Together these used 45 vCPU-minutes."]}}